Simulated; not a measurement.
{"material": "amorphous SiO₂/largely crystalline HfO₂ with an oxide layer of 75% Sn and 25% Tm", "family": "dipole layers between amorphous silica and largely crystalline hafnia", "design": {"dopant": "Sn", "codopant": "Tm", "share": 25}, "added_cations_1e14_per_cm2": {"Sn": 5.44, "Tm": 1.81}, "method": "Learned potentials made this structure. NEP89 quenched the two films, and PET-MAD relaxed them, and then, with every mass set to 25 u, melted the middle of the stack at 5000 K, held it at 3200 K for 4.5 ps, cooled it to 1400 K in 9 ps and then to 100 K, and relaxed it. r²SCAN in our DFT code at 500 eV (PAW, Γ point, dipole correction) then relaxed it for up to 12 steps, towards 0.12 eV/Å. Atoms tagged 0 stayed where the potentials put them, and those tagged 2 moved as one body. The undoped stacks' and crystalline oxides' values were calculated beforehand in our DFT code, with the same PAW files. A threshold shift is the vacuum step of a blank, which is the same stack with a layer of HfO₂, less this stack's. The learned potential is poor for open 4f shells, so it melted Lu in place of Tm, and only the DFT relaxation tells the two apart. There Tm is trivalent, with its 4f electrons held in the core, so their levels are left out of the gap.", "check_against_measurements": "This method missed its check: for six elements, differences between mean shifts were 0.32 V off, where 0.25 was allowed and predicting no change gives 0.44. That supports a large change's direction, and not its size. The other quantities are unchecked. No measured shift was compared for Sn. No measured shift was compared for Tm.", "limits": "There is no silicon channel, gate metal or fixed charge, and the layer was put at the interface by hand. The potentials have no explicit long-range electrostatics. PET-MAD's energies favour large dipoles more than r²SCAN's do, so it probably exaggerates differences between layers. The slab's free faces can set its gap. The melt's height is fixed by an assumed volume for each oxide, which the added thickness mostly repeats.", "note": "This is one small glass. Its step scatters from glass to glass by 0.6 to 1.2 V, depending on the layer, so only the mean of many is a prediction. A state's shares are as our DFT code divides it among the atoms, and another division would give other shares.", "caution": "Some of these results are doubtful; see the notes after them.", "zero_of_the_shifts": "The blank only adds HfO₂ to HfO₂, which should shift nothing, yet its vacuum step lies 0.26 ± 0.05 V from that of the stack with no layer, for an unknown cause. So the zero of these shifts is unsure by about that much, and those from the blank were mostly more negative than the measured ones. This layer's mean shift is negative from the blank and positive from the stack with no layer, so the calculation doesn't show which way it moves a threshold.", "threshold_shift_of_all_cells_V": {"mean": -0.07, "standard_error": 0.075, "cells": 117, "mean_from_the_stack_with_no_layer": 0.19}, "r2SCAN": {"vacuum_step_hafnia_less_silica_eV": -1.481, "slab_gap_eV": 2.561, "highest_filled_state_shares": {"O": 0.96, "Si": 0.01, "Hf": 0.0, "Sn": 0.02, "Tm": 0.01}, "lowest_empty_state_shares": {"O": 0.58, "Si": 0.04, "Hf": 0.04, "Sn": 0.33, "Tm": 0.01}, "threshold_shift_V": -0.103, "largest_force_left_eV_per_angstrom": 0.108, "dopants": {"Sn": {"effective_coordination_number": 4.7, "oxygen_bond_angstrom": 2.008, "share_of_its_oxygens_on_Si": 0.28, "share_of_its_oxygens_on_Hf": 0.6}, "Tm": {"effective_coordination_number": 5.04, "oxygen_bond_angstrom": 2.199, "share_of_its_oxygens_on_Si": 0.55, "share_of_its_oxygens_on_Hf": 0.36}}, "Si_O_Si_bridges": 42, "oxygens_on_one_Si": 12, "O_O_bonds": 0}, "structure_from_the_learned_potentials": {"cell_angstrom": [10.5, 10.5, 29.0], "elements": "O O Si O O O O Si O O O Si O O O Si O Si Si O O O O O O O Si O Si Si O O O Si O O Si O Si O Si O O O O Si O O Si O Si O O O O Si O O Si O O Si Si O O Si Si O Si Si O O O Hf O Hf O Hf Hf Hf Hf Hf O O O O O Hf O O O O O O O Hf O Hf O Hf O Hf O O Hf O Hf O Hf O O O Hf O O O O Hf O O O O O Hf O Hf Hf O O O Hf O Hf O O O O Hf O Hf O O O O Sn O O Sn Sn O O O O O Tm O O O O O Tm O Sn O O Sn Sn", "tags": "01110110011110011111010011011001010100000110011000001100011110110000110111122212122222121112121122212221112212111122212212121121121111112222212111111111111111111111111", "positions_angstrom": [[8.967, 6.445, 8.154], [7.684, 8.54, 13.182], [1.08, 3.511, 11.867], [4.964, 6.718, 9.76], [9.405, 0.626, 8.04], [3.63, 6.537, 14.227], [9.024, 4.874, 10.178], [9.169, 3.607, 6.285], [5.308, 5.463, 5.326], [0.387, 0.361, 15.918], [5.934, 10.038, 14.576], [7.368, 7.436, 11.969], [3.348, 8.97, 12.541], [7.286, 8.563, 7.917], [1.901, 3.538, 7.567], [0.508, 0.618, 11.834], [9.944, 0.609, 10.582], [2.042, 4.337, 8.967], [8.954, 0.018, 9.464], [3.032, 9.459, 9.753], [4.008, 9.13, 7.406], [3.629, 4.667, 9.081], [6.119, 5.39, 7.759], [0.86, 5.498, 8.827], [4.912, 0.038, 11.282], [7.745, 3.656, 12.167], [3.455, 10.267, 8.402], [3.145, 6.234, 11.639], [3.341, 9.959, 11.294], [6.698, 5.622, 6.207], [3.082, 10.198, 5.245], [0.413, 2.168, 12.354], [2.336, 0.606, 7.578], [7.388, 9.224, 14.648], [7.866, 4.524, 5.86], [0.04, 10.197, 12.998], [9.377, 0.523, 6.413], [7.292, 7.122, 5.851], [1.704, 3.716, 5.964], [3.676, 7.601, 5.111], [1.979, 0.696, 5.983], [2.114, 0.543, 11.468], [5.746, 7.228, 12.161], [3.804, 6.419, 7.291], [4.608, 0.813, 8.925], [6.126, 3.409, 11.914], [7.315, 0.278, 9.784], [8.884, 2.026, 5.961], [8.414, 7.812, 8.828], [9.402, 3.874, 7.87], [4.685, 5.792, 8.482], [0.396, 0.261, 5.836], [1.592, 3.535, 10.329], [2.338, 3.938, 12.874], [2.661, 4.949, 5.401], [9.754, 5.168, 8.775], [0.123, 4.007, 5.603], [10.432, 4.636, 12.232], [8.844, 4.811, 11.776], [5.356, 2.898, 13.282], [7.72, 7.606, 10.375], [7.172, 8.71, 6.284], [4.171, 5.786, 15.585], [5.993, 2.334, 10.706], [8.358, 9.813, 5.914], [4.127, 9.036, 5.79], [3.829, 6.07, 5.708], [2.122, 2.226, 5.407], [4.72, 6.248, 11.311], [5.761, 0.828, 10.131], [5.762, 9.239, 5.618], [9.456, 8.964, 9.229], [2.036, 7.142, 18.234], [6.635, 4.029, 16.443], [1.074, 5.343, 14.874], [3.928, 9.364, 22.354], [0.427, 5.483, 23.834], [2.175, 1.528, 23.458], [3.767, 8.207, 18.328], [7.424, 4.12, 22.364], [5.642, 5.815, 19.75], [2.177, 6.78, 23.462], [9.166, 5.531, 21.883], [7.428, 7.928, 23.889], [9.164, 0.28, 21.871], [0.426, 7.926, 23.885], [3.871, 9.578, 20.035], [0.426, 4.117, 22.36], [7.415, 9.551, 20.182], [0.246, 6.86, 19.928], [4.143, 1.624, 19.627], [5.679, 8.25, 22.074], [9.966, 4.802, 18.079], [2.175, 5.53, 21.879], [1.973, 9.655, 18.091], [2.298, 0.29, 16.325], [7.424, 2.675, 23.887], [7.426, 9.366, 22.355], [9.173, 3.004, 22.071], [9.175, 5.518, 19.794], [9.175, 8.25, 22.07], [0.425, 9.365, 22.356], [7.421, 0.233, 23.829], [9.241, 9.503, 18.238], [7.44, 8.489, 17.954], [0.502, 9.595, 20.188], [9.172, 1.53, 23.457], [5.674, 3.004, 22.073], [2.206, 0.432, 19.727], [5.678, 5.532, 21.881], [4.044, 4.339, 20.189], [5.739, 7.667, 18.699], [0.488, 3.015, 18.38], [5.647, 5.184, 15.241], [3.928, 0.23, 23.828], [2.178, 3.001, 22.068], [0.426, 2.674, 23.88], [9.161, 0.493, 19.727], [5.673, 0.281, 21.869], [3.927, 7.925, 23.885], [2.16, 9.137, 15.197], [2.176, 8.251, 22.07], [4.197, 9.874, 16.729], [5.678, 6.779, 23.467], [7.36, 4.681, 20.252], [3.899, 3.226, 18.442], [5.674, 1.526, 23.458], [8.169, 6.879, 18.82], [5.556, 4.636, 18.092], [0.418, 0.233, 23.827], [5.947, 0.522, 19.823], [7.47, 1.653, 19.992], [2.044, 5.747, 19.759], [8.25, 4.938, 16.018], [10.488, 3.126, 16.235], [0.426, 4.26, 20.256], [7.423, 5.484, 23.845], [9.175, 6.781, 23.466], [3.923, 2.673, 23.887], [3.926, 4.117, 22.361], [2.173, 0.278, 21.875], [2.237, 1.781, 17.923], [3.926, 5.483, 23.836], [5.094, 2.462, 16.928], [3.619, 3.114, 14.199], [6.516, 10.434, 17.884], [2.192, 4.306, 18.322], [10.153, 5.381, 16.159], [5.684, 0.71, 16.225], [3.806, 6.8, 19.892], [3.377, 4.338, 15.752], [3.471, 1.342, 14.982], [0.5, 1.606, 19.9], [7.333, 2.087, 15.852], [0.112, 8.924, 14.584], [8.26, 6.158, 12.429], [8.589, 10.237, 15.038], [9.323, 1.723, 18.058], [5.408, 4.774, 11.463], [10.225, 7.437, 16.601], [4.035, 8.683, 14.444], [4.151, 7.0, 16.628], [0.338, 8.257, 18.433], [0.54, 7.501, 13.126], [7.216, 8.249, 15.948], [9.272, 1.485, 16.054], [1.876, 6.167, 13.227]]}, "structure_after_r2SCAN": {"cell_angstrom": [10.5, 10.5, 29.0], "elements": "O O Si O O O O Si O O O Si O O O Si O Si Si O O O O O O O Si O Si Si O O O Si O O Si O Si O Si O O O O Si O O Si O Si O O O O Si O O Si O O Si Si O O Si Si O Si Si O O O Hf O Hf O Hf Hf Hf Hf Hf O O O O O Hf O O O O O O O Hf O Hf O Hf O Hf O O Hf O Hf O Hf O O O Hf O O O O Hf O O O O O Hf O Hf Hf O O O Hf O Hf O O O O Hf O Hf O O O O Sn O O Sn Sn O O O O O Tm O O O O O Tm O Sn O O Sn Sn", "tags": "01110110011110011111010011011001010100000110011000001100011110110000110111122212122222121112121122212221112212111122212212121121121111112222212111111111111111111111111", "positions_angstrom": [[8.967, 6.445, 8.154], [7.993, 8.531, 12.85], [1.117, 3.423, 11.855], [5.053, 6.743, 9.712], [9.405, 0.626, 8.04], [3.966, 6.421, 13.859], [9.082, 4.839, 10.186], [9.169, 3.607, 6.285], [5.308, 5.463, 5.326], [0.742, 0.199, 15.675], [6.333, 9.99, 14.211], [7.47, 7.343, 11.867], [3.368, 8.853, 12.4], [7.286, 8.563, 7.917], [1.901, 3.538, 7.567], [0.658, 0.562, 11.719], [10.011, 0.656, 10.544], [2.034, 4.334, 8.966], [8.979, 0.035, 9.472], [3.044, 9.401, 9.707], [4.008, 9.13, 7.406], [3.623, 4.678, 9.089], [6.119, 5.39, 7.759], [0.86, 5.498, 8.827], [4.977, -0.038, 11.244], [7.825, 3.535, 12.1], [3.455, 10.267, 8.402], [3.227, 6.214, 11.421], [3.399, 9.914, 11.221], [6.698, 5.622, 6.207], [3.082, 10.198, 5.245], [0.544, 2.048, 12.41], [2.336, 0.606, 7.578], [7.763, 9.169, 14.315], [7.866, 4.524, 5.86], [0.337, 9.934, 12.737], [9.377, 0.523, 6.413], [7.292, 7.122, 5.851], [1.704, 3.716, 5.964], [3.676, 7.601, 5.111], [1.979, 0.696, 5.983], [2.262, 0.595, 11.342], [5.837, 7.268, 12.125], [3.804, 6.419, 7.291], [4.608, 0.813, 8.925], [6.208, 3.396, 11.848], [7.347, 0.293, 9.793], [8.884, 2.026, 5.961], [8.414, 7.812, 8.828], [9.402, 3.874, 7.87], [4.685, 5.792, 8.482], [0.396, 0.261, 5.836], [1.546, 3.49, 10.293], [2.453, 3.914, 12.71], [2.661, 4.949, 5.401], [9.754, 5.168, 8.775], [0.123, 4.007, 5.603], [10.438, 4.477, 12.292], [8.9, 4.716, 11.769], [5.523, 2.935, 13.267], [7.725, 7.463, 10.287], [7.172, 8.71, 6.284], [4.656, 5.787, 15.19], [5.959, 2.328, 10.664], [8.358, 9.813, 5.914], [4.127, 9.036, 5.79], [3.829, 6.07, 5.708], [2.122, 2.226, 5.407], [4.829, 6.261, 11.252], [5.783, 0.812, 10.106], [5.762, 9.239, 5.618], [9.435, 8.966, 9.286], [2.536, 7.009, 17.829], [6.98, 3.947, 15.811], [1.706, 5.349, 14.839], [4.479, 9.156, 21.895], [0.978, 5.274, 23.374], [2.726, 1.319, 22.998], [4.269, 8.092, 17.928], [7.975, 3.912, 21.905], [6.311, 5.701, 19.247], [2.728, 6.571, 23.003], [9.717, 5.322, 21.423], [7.979, 7.719, 23.429], [9.715, 0.071, 21.411], [0.977, 7.717, 23.425], [4.415, 9.432, 19.628], [0.977, 3.908, 21.9], [7.95, 9.358, 19.723], [0.715, 6.665, 19.475], [4.703, 1.452, 19.078], [6.23, 8.041, 21.614], [10.377, 4.601, 17.644], [2.726, 5.321, 21.419], [2.496, 9.525, 17.74], [2.681, 0.167, 15.945], [7.975, 2.466, 23.427], [7.977, 9.158, 21.895], [9.724, 2.795, 21.611], [9.66, 5.311, 19.365], [9.726, 8.041, 21.611], [0.976, 9.156, 21.896], [7.972, 0.024, 23.369], [9.759, 9.346, 17.864], [7.987, 8.305, 17.559], [1.039, 9.413, 19.774], [9.723, 1.321, 22.997], [6.225, 2.795, 21.613], [2.765, 0.32, 19.306], [6.228, 5.323, 21.421], [4.594, 4.143, 19.721], [6.219, 7.627, 18.232], [0.995, 2.86, 17.965], [6.148, 5.355, 14.755], [4.478, 0.022, 23.368], [2.729, 2.792, 21.608], [0.977, 2.465, 23.42], [9.671, 0.354, 19.302], [6.224, 0.072, 21.409], [4.478, 7.716, 23.425], [2.505, 8.924, 14.97], [2.727, 8.042, 21.611], [4.641, 9.869, 16.275], [6.229, 6.57, 23.007], [7.896, 4.386, 19.819], [4.411, 3.132, 17.966], [6.225, 1.317, 22.998], [8.362, 6.592, 18.578], [6.103, 4.524, 17.579], [0.969, 0.024, 23.368], [6.46, 0.339, 19.392], [7.981, 1.461, 19.591], [2.585, 5.585, 19.322], [8.68, 4.744, 15.487], [10.997, 3.0, 15.777], [0.944, 4.074, 19.798], [7.974, 5.275, 23.385], [9.726, 6.572, 23.007], [4.474, 2.464, 23.427], [4.477, 3.908, 21.902], [2.724, 0.069, 21.415], [2.728, 1.671, 17.506], [4.477, 5.274, 23.377], [5.469, 2.349, 16.336], [3.71, 3.104, 14.032], [7.062, 10.267, 17.463], [2.68, 4.173, 17.897], [10.54, 5.245, 15.769], [6.217, 0.604, 15.876], [4.384, 6.59, 19.38], [3.985, 4.326, 15.574], [3.422, 1.279, 14.467], [1.025, 1.429, 19.467], [7.786, 1.992, 15.437], [0.4, 8.796, 14.433], [8.264, 6.043, 12.401], [8.96, 10.164, 14.74], [9.803, 1.619, 17.656], [5.536, 4.798, 11.422], [10.462, 7.277, 16.387], [4.431, 8.581, 14.174], [4.64, 7.079, 16.136], [0.876, 8.134, 18.082], [0.51, 7.165, 13.115], [7.639, 8.138, 15.565], [9.714, 1.437, 15.649], [2.116, 6.174, 13.056]]}, "notes_on_the_results": {"known_limit": "Where our DFT code holds a lanthanide's 4f shell in the core, it uses pslibrary's PAW files with an added f projector. That projector was set by agreement with VASP, so a repeat in VASP isn't wholly independent. "}, "run_times": ["melt and quench of 2 cells with the learned potential PET-MAD, 64 runs (167 atoms): 2,134 to 5,450 s each on 4 vCPUs (AMD EPYC, Intel Xeon).", "r²SCAN relaxation in our DFT code, 127 runs (167 atoms): 148 to 1,973 s each on 16 vCPUs (AMD EPYC, Intel Xeon).", "HSE06 single point in our DFT code, 4 runs (167 atoms): 492 to 807 s each on 16 vCPUs (AMD EPYC)."]}